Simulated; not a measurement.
{"formula": "Y5Ge2Sb2", "space_group": "Cmce", "property": "orbital make-up of the electronic states", "method": {"name": "r²SCAN+rVV10, with Löwdin's projections of the states", "program": "our DFT code", "known_error": "In our tests on 61 crystals, our DFT code and VASP agreed within 0.05 eV on a centre and 1 point on a share nine times in ten, but another choice of orbitals often changes a share by 10 to 60% of itself, and typically moves a centre by 0.1 eV, or by 0.3 for an early metal's d and 0.7 for a metal's p."}, "notes": ["Our DFT code projects the states on free atoms' orbitals, made orthogonal by Löwdin's method, and our own script averages over energy, so counts and shares are approximate.", "A shell's centre is the mean energy of the middle 80% of its filled states, over all its element's atoms, and its marks are the means around their 10% and 90% points. Its count includes its share of the bonds, so a formally empty shell has one too.", "Energies are from the Fermi level, and states are counted down to −17 eV. A shell may have gaps between its marks, so its centre is a mean and needn't be a level. Weight in a distant band can pull a mark far out, and the centre too.", "Densities of states are of both spins, and are converged to about 5%, except beside narrow peaks and in dips. Those at the Fermi level are averaged over about 0.1 eV, so beside a steep edge they take in its tail.", "The rest of the states lies in shells that aren't named, such as most elements' outer s, or in no orbital, as between the atoms. Most metals' empty p shells aren't projected on, so their neighbours' counts and shares take in part of that weight.", "The d shell of Y is wide enough to take in part of the neighbours' states, so its weight in the filled states and at the Fermi level can be too high.", "These states are calculated without spin–orbit coupling, which would split Sb 5p."], "values": {"filled_shells": {"Y 4d": {"electrons_per_atom": 2.0, "centre_eV": -2.53, "lower_mark_eV": null, "upper_mark_eV": -0.4}, "Ge 4s": {"electrons_per_atom": 1.4, "centre_eV": -8.59, "lower_mark_eV": -9.2, "upper_mark_eV": -7.1}, "Ge 4p": {"electrons_per_atom": 3.2, "centre_eV": -2.4, "lower_mark_eV": -4.0, "upper_mark_eV": -1.2}, "Sb 5s": {"electrons_per_atom": 1.5, "centre_eV": -9.79, "lower_mark_eV": -10.3, "upper_mark_eV": -8.5}, "Sb 5p": {"electrons_per_atom": 3.9, "centre_eV": -2.95, "lower_mark_eV": -4.3, "upper_mark_eV": -1.6}}, "states_at_the_fermi_level_per_eV_per_atom": 0.77, "mean_states_per_eV_per_atom_in_ranges_from_the_fermi_level": {"−1.5 to 0 eV": 0.3, "−0.3 to 0 eV": 0.4, "0 to 0.3 eV": 0.86, "0 to 1.5 eV": 0.68}, "shares_at_the_fermi_level_percent": {"Y 4d": 89, "Ge 4p": 3, "Sb 5p": 2, "the rest": 6}, "states_at_the_fermi_level_per_eV_per_atom_of_its_element": {"Y 4d": 1.23, "Ge 4s": 0.005, "Ge 4p": 0.087, "Sb 5s": 0.009, "Sb 5p": 0.07}}, "structure": {"cell": {"a": 15.067, "b": 7.909, "c": 7.931}, "sites": [["Y", "4a", 0, 0, 0], ["Y", "16g", 0.1271, 0.1625, 0.3384], ["Ge", "8f", 0, 0.1418, 0.6405], ["Sb", "8d", 0.2043, 0, 0]], "relaxed_in": "r²SCAN+rVV10", "starting_structure": "a calculated one from the Materials Project"}, "ground_state": {"method": "r²SCAN+rVV10", "program": "our DFT code", "energy_above_hull_meV_per_atom": 5, "magnetic_order": "none"}, "notes_on_the_results": {"notes": ["Part of Y 4d lies far down, among the s bands, which pull its lower mark down to −7.3 eV, so that isn't given as a value.", "Within 1.5 eV of the Fermi level the density of states, per eV and atom and averaged over about 0.1 eV, is highest (0.90) at +0.10 eV. It stays above half of that from −0.13 to +0.72 eV. Within 1.5 eV of the Fermi level it is lowest (0.095) at −0.35 eV."]}, "run_times": {"this_property": ["Our DFT code, r²SCAN+rVV10 single point with density of states (18 atoms, 5×5×5 k-mesh, 900-point k-mesh for the density of states): 78 s on 16 vCPUs (AMD EPYC)."]}}